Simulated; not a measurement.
{"formula": "Co0.75Ni0.25Si", "space_group": "P2_13", "property": "random alloy", "of": {"alloy": "Co1-xNixSi", "x": 0.25}, "method": {"name": "r²SCAN on a special quasirandom cell of 64 atoms, at 0 K and without the entropy of mixing", "program": "The DFT code, and icet 4.0 for the arrangement", "known_error": "We have no test on such alloys, and in our tests on six alloys of two metals, the mixing energy missed the measured or fitted one by 17 meV per atom on average, and by 48 in Cu–Au."}, "notes": ["Neither end member was found to have moments, and the cell was calculated without spin.", "The distances are means over each shared site's 13 nearest atoms.", "The formation energy is relative to ferromagnetic fcc Co (lower in r²SCAN than its usual form), ferromagnetic fcc Ni and diamond Si.", "r²SCAN puts the magnetic metals Cr, Fe and Co too low in energy beside many of their compounds, so one that has been made can seem unstable, most of all where that element is among its competing phases. In our tests, the formation energies of CoSb, Co₂P, Zr₂Co, HfCo₂, FeGe, FeSi and Cr₃Si lay about 0.1 to 0.2 eV per atom above measured ones, but those of Pt's alloys with Cr or Fe (CrPt₃, FePt, FePt₃ and Fe₃Pt) lay about as far below."], "values": {"mixing_energy_meV_per_atom": -13.3, "interaction_parameter_eV_per_shared_site": -0.142, "formation_energy_eV_per_atom": -0.464, "density_g_per_cm3": 6.78, "volume_Å3_per_atom": 10.64, "volume_above_vegards_law_percent": -0.3, "mean_nearest_neighbour_distances_Å": {"Co–Co": 2.72, "Co–Ni": 2.7, "Co–Si": 2.35, "Ni–Ni": 2.68, "Ni–Si": 2.38}}, "structure": {"cell": {"a": 4.399}, "sites": [[{"Co": 0.75, "Ni": 0.25}, "4a", 0.1033, 0.1033, 0.1033], ["Si", "4a", 0.4057, 0.4057, 0.4057]], "relaxed_in": "r²SCAN", "starting_structure": "one between the relaxed CoSi and NiSi, both begun in the structure of CoSi, which is a measured one from the Crystallography Open Database"}, "ground_state": {"method": "r²SCAN", "program": "dft", "energy_above_hull_meV_per_atom": 14}, "notes_on_the_results": {"notes": ["Among measured and predicted phases the hull is of CoSi (P2_13) and NiSi (Pnma), and lies 27 meV per atom below the end members in this structure, from which the mixing energy is taken.", "The mixing energy takes the end members on the cell's own k-points, and would be −13.4 meV per atom with them on their usual meshes. In our tests on small cells of metals, the k-points left errors of up to 4 meV per atom in the mixing energy.", "The structure is the supercell's average, in CoSi's symmetry, and the atoms lie up to 0.06 Å from its sites. A learned potential took the relaxation's first steps, and DFT finished it.", "Another structure of this formula, one built by analogy with a form of FeCo₃Si₄, in space group R3, lies 1 meV per atom below the crystal, which counts as a tie, and has nearly the same volume."]}, "run_times": {"this_property": ["The learned potential PET-OMat, first guess at the structure, which DFT may not use, 2 runs (8 atoms): 10 to 12 s each on 4 vCPUs (AMD EPYC).", "r²SCAN single point, 11 runs (8 atoms): from 4 s (432 k-points, light settings) to 82 s (432 k-points, spin-polarised, light settings) on 4 vCPUs, summing to 4.8 min.", "r²SCAN single point, 7 runs: from 27 s (8 atoms, 1,200 k-points) to 21 min (64 atoms, 150 k-points) on 16 vCPUs, summing to 26 min.", "r²SCAN relaxation, 2 runs (8 atoms, 432 k-points, 5 steps): 23 to 37 s each on 4 vCPUs.", "r²SCAN relaxation (64 atoms, 72 k-points, 4 steps): 29 min on 16 vCPUs (AMD EPYC).", "r²SCAN single point with band energies, 4 runs (8 atoms): from 6 s (9×9×9 k-mesh, bands at 9 k-points) to 1.7 min (9×9×9 k-mesh, bands at 508 k-points) on 4 vCPUs, summing to 2.5 min.", "The learned potential PET-MAD, relaxations of the shaken end members, with the choice of their supercell (64 atoms): 61 s on 4 vCPUs (AMD EPYC).", "icet and the learned potential PET-MAD, search for a special quasirandom structure, and its relaxation to start DFT from (64 atoms): 48 s on 4 vCPUs (AMD EPYC).", "Together these used 15 vCPU-hours.", "Its runs, timed or not, include those on its pure end members."]}}